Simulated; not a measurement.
{"formula": "Mg2NF", "space_group": "I4_1/amd", "property": "point defect", "of": {"defect": "F vacancy"}, "method": {"name": "r²SCAN supercell at one k-point, searched from several starting structures in PBEsol, relaxed in VASP, given its energies by single points in our DFT code, corrected for its size, and set against HSE06's band edges", "program": "VASP 6.6.1 for the supercells' structures, with our DFT code for their energies, our DFT code for the band edges and the permittivity, and pydefect 0.10.1 for the correction", "known_error": "Seven anion vacancies' levels were 0.6 eV from measured ones on average; formation energies were 0.5 eV off for Schottky and Frenkel pairs, nearly all in halides, and a like calculation of neutral oxygen vacancies was 0.8 eV off. All those tests but the oxygen vacancies' had VASP's energies for the supercells, and not our DFT code's. The cells weren't relaxed again in our DFT code, which would usually change the energies only slightly. A capture's relaxation and emission peak are more sensitive to that."}, "notes": ["Charges from +1 to −1 were calculated, in a supercell of 72 atoms whose images lie 10.1 Å apart. There, at one mean-value k-point, away from Γ, VASP relaxed six defect structures with PBEsol, and then, with r²SCAN, the best at each charge that the defect held. A relaxation stops, often at its first step in the second functional, once it is predicted to gain under 4 meV more in the first or 8 meV in the second, and that gain is counted. One that runs out of steps may have up to 50 meV left. The size correction (after Kumagai and Oba) uses a static permittivity of 9.0 to 12.5 by axis.", "The remaining notes are on the crystal's structure and ground state.", "The gap in r²SCAN is typically 20 to 30% too narrow, by our tests."], "caution": "Some of these results are doubtful; see the notes after them.", "structure": {"origin_choice": 2, "cell": {"a": 4.173, "c": 10.054}, "sites": [["Mg", "8e", 0, 0.25, 0.0874], ["N", "4a", 0, 0.75, 0.125], ["F", "4b", 0, 0.25, 0.375]], "relaxed_in": "r²SCAN", "starting_structure": "a calculated one from the Materials Project"}, "values": {"host_band_gap_eV": 3.6, "stable_charges": [1, 0, -1], "transition_levels": [{"charges": "+1/0", "above_valence_band_eV": 2.28, "below_conduction_band_eV": 1.32}, {"charges": "0/-1", "above_valence_band_eV": 3.17, "below_conduction_band_eV": 0.43}], "formation_energy_with_fermi_level_at_valence_band_top_eV": {"+1": -1.64, "0": 0.64, "-1": 3.81}, "formation_energy_with_fermi_level_in_mid_gap_eV": 0.16, "growth_for_these_energies": {"favours_the_defect": "most", "chemical_potentials_from_elements_at_0_K_eV": {"F": -5.8}, "in_equilibrium_with": ["elemental Mg", "solid Mg₃N₂ from the Materials Project", "solid Mg₃NF₃ from the Materials Project"]}, "opposite_growth": {"chemical_potentials_from_elements_at_0_K_eV": {"F": -5.37}, "in_equilibrium_with": ["N₂ gas at 1000 K and 1 bar", "solid Mg₃N₂ from the Materials Project", "solid Mg₃NF₃ from the Materials Project"], "adds_to_formation_energy_eV": 0.42}, "unpaired_electrons": {"+1": 0, "0": 1, "-1": 0}, "capture_of_a_carrier": {"charge_before": 0, "captures": "hole", "zero_phonon_line_eV": 2.28, "relaxation_energy_eV": 0.86, "mean_phonon_energy_meV": 54, "huang_rhys_factor": 16.0, "classical_barrier_to_nonradiative_capture_eV": 0.59, "emission_peak_if_radiative_eV": 1.42, "emission_width_at_300_K_eV": 0.57}}, "ground_state": {"method": "r²SCAN", "program": "our DFT code", "energy_above_hull_meV_per_atom": 4, "magnetic_order": "none"}, "notes_on_the_results": {"notes": ["Aligned by the mean electrostatic potential, HSE06's valence-band top lies 0.63 eV below r²SCAN's, and its conduction-band bottom 0.07 eV above r²SCAN's, whose gap is 2.90 eV with the supercell's settings. Unless it is said below, a deep level stays put while those edges move, so its depth changes by that edge's shift.", "The formation energies and levels are from single points in our DFT code with r²SCAN, at the same k-point, on the structures that VASP relaxed: the perfect cell's and the defect's at charges of +1, 0 and −1. The elements' energies are our DFT code's too, as the chemical potentials are. The structures, the spins, the orbitals that decide which states count and the relaxation that follows a capture are VASP's. So are r²SCAN's own gap and band edges above, and the energy by which the perfect crystal traps a carrier, which therefore compares only roughly with the energies here.", "At a charge of +1, its 4 nearest Mg (at first 2.12 Å away) move about 0.1 Å outwards. At a charge of 0, with one unpaired electron and 65% of the atoms' spin on eight N, its 4 nearest Mg (at first 2.12 Å away) move by under 0.05 Å on average. At a charge of −1, its 4 nearest Mg (at first 2.12 Å away) move about 0.1 Å inwards.", "These energies put the crystal 4 meV per atom above its competing phases of other formulas, which is within the functional's error, so it is taken as level with them, which narrows the chemical potentials' range or fixes them.", "At a charge of 0 the defect can capture a hole from the valence-band top, which frees 2.28 eV. The atoms then move, by 1.3 amu^½ Å in mass-weighted distance, and give 0.86 eV to phonons, so the emission peaks at 1.42 eV. Of that relaxation, 0.36 eV is the correction for the cell's size, mostly for the ions' polarisation beyond it. The motion and its forces are only those within the cell. By the forces that set off that motion, the phonons' mean energy is 54 meV, and so the Huang–Rhys factor is 16. That makes the band 0.50 eV wide at half its height in the cold, and 0.57 eV at 300 K. The two states' parabolas cross 0.59 eV up, which is the classical barrier to capture without light. Any error in HSE06's gap passes into these energies. Stiff modes rule the phonons' mean energy, so the Huang–Rhys factor is a lower bound. The hole is taken from its band's edge, though by this method it first traps itself in this crystal, by 0.33 eV, which would lower the zero-phonon line by as much. In our tests in GaN, this method's emission peaks were 0.15 to 0.9 eV too low.", "F₂ and N₂ are taken as no richer than at 1000 K and 1 bar, and all else is at 0 K. With the Fermi level less than 1.64 eV above the valence-band top its energy is below zero, so it would form until it had pushed the Fermi level back.", "HSE06 often makes so wide a gap too narrow, by a few tenths of an eV or, in the widest, by over 2 eV, so levels may lie further from one edge or both than is given, and one just inside the true gap may be missed. The edges' error also passes into the formation energies of charged states, and of those with a shallow or localised carrier."]}, "run_times": {"this_property": ["Our DFT code, r²SCAN single point, 5 runs: from 5 s (8 atoms, 128 k-points) to 44 s (71 atoms, 1 k-point, spin-polarised) on 4 vCPUs, summing to 1.9 min.", "Our DFT code, HSE06 single point with band energies (8 atoms, 147 k-points, bands at 2 k-points): 20 s on 16 vCPUs (AMD EPYC).", "Our DFT code, r²SCAN single point with band energies (8 atoms, 243 k-points, bands at 4 k-points): 4 s on 4 vCPUs (AMD EPYC).", "Our DFT code, r²SCAN DFPT Γ-point phonons, permittivity and Born charges with their ground state (8 atoms, 200 k-points, further k-points of its own for the field's response): 12 s on 16 vCPUs (AMD EPYC).", "pydefect, finite-size charge corrections, 7 runs: 2 to 3 s each on 4 vCPUs, summing to 15 s.", "Its runs, timed or not, include those on the perfect crystal, and any on an element, but not those behind its hull of competing phases."]}}